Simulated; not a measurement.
{"formula": "Cu2Mn2O7", "space_group": "C2/c", "property": "effective masses", "method": {"name": "r²SCAN+U without spin–orbit coupling or phonons, as the bare bands' conductivity masses, averaged over each edge's carriers at 300 K", "program": "The DFT code and BoltzTraP2 26.3.1"}, "notes": ["A carrier's mass is the harmonic mean over directions.", "The distance to the next band is the least at one k-point, among the states within 0.1 eV of the edge.", "The moments are held in their order, which a real crystal may have lost at 300 K. Another order, even of nearly the same energy, can halve or double a heavy mass.", "Values are capped at 50 mₑ. A heavier mass is only rough, and the interpolation's noise can make it far too light.", "These masses can depend strongly on the U, and with the same U two codes differed by a quarter in one of our tests. Real carriers in such a crystal may hop as small polarons, which are left out.", "The remaining notes are on the crystal's structure and ground state.", "r²SCAN binds monovalent Cu in oxides too weakly against divalent Cu and the metal, by about 0.1 eV for each Cu atom in our test against measurement. So it makes Cu₂O unstable against CuO and Cu, though the real one is stable.", "r²SCAN+U can choose the wrong magnetic order, or give one to a crystal that really has none."], "caution": "Some of these results are doubtful; see the notes after them.", "structure": {"cell": {"a": 7.21, "b": 8.093, "c": 9.906, "beta": 110.75}, "sites": [["Cu", "8f", 0.2058, 0.0705, 0.4905], ["Mn", "8f", 0.2444, 0.26, 0.7948], ["O", "4e", 0, 0.6757, 0.25], ["O", "8f", 0.1262, 0.0829, 0.1057], ["O", "8f", 0.2146, 0.2558, 0.3655], ["O", "8f", 0.2946, 0.0871, 0.8864]], "relaxed_in": "r²SCAN+U (U = 1.7 eV on Mn)", "starting_structure": "a guess, made by putting other elements into another crystal's structure, and relaxing or resizing it with learned potentials"}, "values": {"electron_mass_mₑ": 1.3, "electron_masses_by_direction_mₑ": {"along b": 0.52, "along c": 2.2, "normal to the bc plane": "over 50"}, "electron_density_of_states_mass_mₑ": 3.4, "effective_density_of_conduction_states_at_300_K_per_cm3": 1.5e+20, "distance_to_the_next_conduction_band_of_its_spin_eV": 0.05, "hole_mass_mₑ": 11, "hole_masses_by_direction_mₑ": {"at 3° from [101]": 8.2, "along b": 8.2, "at 16° from [10−1]": 30}, "hole_density_of_states_mass_mₑ": 14, "effective_density_of_valence_states_at_300_K_per_cm3": 1.3e+21, "distance_to_the_next_valence_band_of_its_spin_eV": 0.0}, "ground_state": {"method": "r²SCAN+U", "program": "dft", "energy_above_hull_meV_per_atom": 233, "magnetic_order": "antiferromagnetic"}, "notes_on_the_results": {"notes": ["Electrons: 0.52 mₑ along b, 2.23 along c and 270 normal to the bc plane, with a harmonic mean of 1.26. Their density-of-states mass, with all bands and valleys, is 3.35 mₑ. At the edge's own wavevector, the next band of its spin lies 0.15 eV higher. Among the states within 0.1 eV of the edge, that vertical distance falls to about 0.05 eV.", "The gap of these bands, 0.59 eV, is well under HSE06's, 2.51, but HSE06 can overstate the gaps of such compounds, so either may be the nearer.", "The real crystal may be a metal, without these band edges.", "The magnetic cell is twice as large as the crystal's primitive cell. That folds the bands, so the next band can be the same one, brought from another wavevector.", "The remaining notes are on the crystal's structure and ground state.", "The crystal has moments on Cu, which has no U, and in our tests on such compounds the gap in r²SCAN+U was typically a third of HSE06's."], "on_the_method": {"known_error": "We have no test on magnets or on bands as narrow as its holes', whose masses depend strongly on the functional and the U, and whose real carriers often hop as small polarons."}}, "run_times": {"this_property": ["r²SCAN+U single point with band energies, 11 runs (44 atoms, 72 k-points, spin-polarised): from 22 s (bands at 1 k-point) to 2.5 min (bands at 160 k-points) on 16 vCPUs (AMD EPYC), summing to 19 min.", "BoltzTraP2, band interpolation and Boltzmann transport (44 atoms, 24 bands, 569 irreducible k-points): 29 s on 4 vCPUs (Intel Xeon).", "Together these used 5.1 vCPU-hours."]}}